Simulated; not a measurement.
{"defect": "a regular O atom, as a place where a carrier may trap itself", "place": "5.6 Å into the amorphous InGaZn₄O₇ from interface 1, amorphous InGaZn₄O₇ under amorphous Al₂O₃", "stack": "amorphous Al₂O₃ on amorphous InGaZn₄O₇", "series": ["regular sites of one stack as traps, in a stack of amorphous Al₂O₃ on amorphous InGaZn₄O₇"], "model": "The clean cell has 273 atoms and is 11.0 × 11.0 Å in the plane. It repeats 14 Å of amorphous InGaZn₄O₇ and 11 Å of amorphous Al₂O₃, with no vacuum. The periodic stack has 14 Å of amorphous InGaZn₄O₇ and 11 Å of amorphous Al₂O₃, with two abrupt interfaces and no hydrogen. Both glasses were melted and quenched together, with walls to keep their cations from mixing, on the learned potential NEP89, and then annealed on the learned potential PET-MAD, while a restraint kept the layers from polarising along the normal. This one was chosen from 10 that r²SCAN relaxed, by their energies, gaps, built-in fields and odd coordinations. r²SCAN aged it by keeping whichever of 490 local disturbances lowered it, and relaxed its atoms and its period at a fixed area. The disorder of so small a cell leaves a built-in field of about 0.6 V/nm in the amorphous Al₂O₃, in r²SCAN. It is one model of many possible local structures.", "method": "Plane-wave PAW DFT in our DFT code, with waves that fade out about a cutoff of 510 eV and end at 561, the one k-point (¼, ¼, ¼) and 0.01 eV of Gaussian smearing. The meta-GGA r²SCAN and the screened hybrid HSE06 each relaxed all the atoms, at a fixed lattice. The learned potential PET-MAD, which knows no charge, relaxed 42 starts near this site and proposed 8 forms. Rough neutral single points, and then the relaxed states' orbitals, suggested which charges could be stable with the Fermi level between about 0.0 and 2.7 eV on HSE06's scale below. No charge past ±4 was tried, nor past ±2 in a cell that differs from the clean one only by an O atom or an added H. r²SCAN relaxed the likeliest forms, and some that were built by rule, with the charge +4, +3, +2, +1 or 0. In each charge that it held, it also relaxed any new form among the lowest two that another learned potential found from those forms and 32 or more distortions. That search had two rounds, whose starts and forms are counted together, repeats included. The second had more and other distortions, and handed up to twice as many forms to r²SCAN. HSE06 relaxed the lowest of them and further starts, with the charge +2, +1 or 0. Each charge's lowest state was then solved again, in every functional, with a free spin and a search for lower electronic states. A charge counts only if it stays at the defect. Its periodic images are removed by this study's own solution of Komsa and Pasquarello's model, with a Gaussian charge and a fitted dipole between layers of calculated permittivity, lined up at the far atoms. As a check, HSE06 relaxed each state again in a cell of twice the area, without that search. A layer's band edges are calculated apart, in the same functional on a k-mesh, and lined up by the potential at its inner atoms. They are the bulk material's, and lack a thin layer's confinement, though a monolayer's are those of the lone sheet. A crystal's have r²SCAN's shift from spin–orbit coupling, which nothing else has, and a glass's lie in the tails of its bands. No energy has vibrations or temperature.", "known_errors": "Against 10 measured levels of dangling bonds at Si and SiC under SiO₂, HSE06 was 0.58 eV off on average (28% of the gap). That failed our check, as it did no better between like cases than predicting no change. On Si its +1/0 levels were on average 0.31 eV too low (28%), and its 0/−1 levels 0.13 eV too high (12%). On SiC those of a C adatom over a second-layer C, which may not be the measured centre, were 2.01 eV too high (62%). Against 46 measured levels of main-group defects in bulk crystals, placed in the middle of such stacks' channels, HSE06 gave a value for 43, and was 0.13 eV off on average (7% of the gap). That missed our marks, but beat predicting no change between like cases. Against 24 measured levels of transition metals placed likewise, HSE06 was 0.18 eV off on average (13% of the gap). That passed our check. Against 9 measured levels in insulators, which are less surely assigned, HSE06 gave a value for 7, and was 0.54 eV off on average (8% of the insulator's calculated gap), mostly too low. That missed our marks, but beat predicting no change between like cases. Against 36 measured valence offsets at insulators, HSE06 was 0.73 eV off on average (36% of their size), mostly too low. That missed our marks, but beat predicting no change between like cases. HSE06's isotropic hyperfine couplings were a median of 22% from 9 measured ones. That missed our marks, but beat predicting no change between like cases. A 4×4 k-mesh moved r²SCAN's formation energies of seven defects by up to 0.03 eV (about 1%) in a stack on Si that is 12 Å wide, and a Si vacancy's by 0.18 eV (about 5%) in one of 11 Å. The search for forms had one round unless the method says two, and it can miss a lower one, above all in a glass. After one round, a harder search put some charge over 0.1 eV lower in r²SCAN in 18 of 70 random defects, by 0.55 eV on average (19% of those formation energies) and up to 1.3. After two, a third round did so in 8 of 50 others, by 0.47 eV on average (23% of those formation energies) and up to 1.0. A state with fewer than two unpaired electrons had our DFT code's light search for lower electronic states, and its standard one lowered none of 180 such states. In 139 defects, VASP's r²SCAN levels on the same structures differed by 0.02 eV on average (0.8% of the first layer's HSE06 gap).", "notes": ["The clean stack has this site as it stands, so the formation energies are only those of charging or reshaping it.", "A level within about 1 eV of an edge of amorphous InGaZn₄O₇ may be that of a carrier which the glass traps by itself, beside the defect.", "In HSE06 the valence band of amorphous Al₂O₃ reaches into the gap of amorphous InGaZn₄O₇, to 0.31 eV, so a level or a Fermi level under that lies in that band."], "conventions": "Edges, levels and orbitals count from each functional's own valence edge of amorphous InGaZn₄O₇, where that layer comes nearest to the defect. A formation energy has the Fermi level there. Atoms keep their numbers in the clean stack. The near atoms' places count from the defect's centre, with z across the layers. Each is at its periodic image nearest that, so a bond may cross the cell's edge. An IAO charge is an atom's charge in our DFT code's intrinsic atomic orbitals. A distortion includes any shift of whole layers against each other, which so small a cell can exaggerate.", "the_site_in_the_clean_stack_in_HSE06": {"atoms": [{"atom": "O138", "bonds_angstrom": ["Zn 1.929", "Zn 2.043", "In 2.049"], "bond_angles_degrees": [106.8, 115.7, 130.6], "iao_charge": -1.19}]}, "band_edges_eV": {"HSE06": {"amorphous InGaZn₄O₇": {"valence": 0.0, "conduction": 2.47}, "amorphous Al₂O₃": {"valence": 0.31, "conduction": 5.74}}, "HISS": {"amorphous InGaZn₄O₇": {"valence": 0.0, "conduction": 3.4}, "amorphous Al₂O₃": {"valence": 0.23, "conduction": 6.73}}, "TASK": {"amorphous InGaZn₄O₇": {"valence": 0.0, "conduction": 2.25}, "amorphous Al₂O₃": {"valence": 0.17, "conduction": 6.28}}, "r²SCAN": {"amorphous InGaZn₄O₇": {"valence": 0.0, "conduction": 1.32}, "amorphous Al₂O₃": {"valence": 0.24, "conduction": 4.62}}}, "lowest held charges as the Fermi level rises through the gap of amorphous InGaZn₄O₇": {"HSE06": ["+1", "0"], "HISS": ["+1", "0"], "TASK": ["0"], "r²SCAN": ["0"]}, "charge_transition_levels": [{"charges": "+1/0", "eV": {"HSE06": 0.18, "HISS": 0.32, "TASK": -0.11}, "against amorphous InGaZn₄O₇": {"in the gap": ["HSE06", "HISS"], "under the valence edge": ["TASK"]}, "in_HSE06": {"both_charges_can_be_the_lowest": true, "mass_weighted_distortion_angstrom_root_u": 2.9, "from the edges of amorphous InGaZn₄O₇, eV": {"over_valence": 0.18, "under_conduction": 2.3}, "from the edges of amorphous Al₂O₃, eV": {"over_valence": -0.13, "under_conduction": 5.57}, "at the fixed atoms of charge +1": {"vertical_level_eV": 0.85, "relaxation_energy_eV": 0.67}, "eV in a cell of twice the area": 0.16}}], "charge_states": [{"charge": "+1", "formation_energy_eV": {"HSE06": -0.18, "HISS": -0.32}, "in_HSE06": {"net_spin_moment_mu_B": 1, "atoms": [{"atom": "O138", "bonds_angstrom": {"Zn65": 1.968, "In14": 2.11, "Zn54": 2.136, "Zn23": 2.153}, "bond_angles_degrees": [93.2, 102.9, 108.2, 112.1, 112.3, 127.1], "iao_charge": -1.12, "iao_charge_in_the_clean_stack": -1.19}, {"atom": "O136", "bonds_angstrom": {"Zn54": 1.922, "Zn33": 1.97, "Zn30": 2.015, "Zn65": 2.049}, "bond_angles_degrees": [86.2, 97.4, 100.3, 102.7, 119.0, 151.4], "iao_charge": -1.24, "iao_charge_in_the_clean_stack": -1.45}], "largest_move_of_a_host_atom_angstrom": {"within 5 Å": 0.19, "beyond": 0.08}, "hirshfeld_spins": {"O136": 0.29, "O138": 0.14, "Zn54": 0.11, "O103": 0.09}, "hyperfine_couplings_MHz": [{"atom": "O136", "isotope": "O-17", "isotropic": -21.9, "principal_values": [-128.1, 30.8, 31.5]}, {"atom": "Zn54", "isotope": "Zn-67", "isotropic": -55.7, "principal_values": [-79.0, -61.9, -26.1]}, {"atom": "O138", "isotope": "O-17", "isotropic": -24.7, "principal_values": [-75.5, 0.6, 0.9]}, {"atom": "O106", "isotope": "O-17", "isotropic": -19.5, "principal_values": [-50.7, -4.0, -3.8]}], "localised_orbitals": [{"eV": 0.45, "spin": "down", "filling": 0.0, "share_on_the_near_atoms": 0.7, "largest_shares": {"O136": 0.26, "Zn54": 0.13, "O138": 0.12, "O103": 0.08}}], "included_correction_for_periodic_images_eV": 0.07, "near_atoms_angstrom": {"O138": [-0.1, -0.13, -0.1], "Zn65": [-0.08, 1.21, -1.54], "In14": [1.56, -1.16, 0.71], "Zn23": [-1.12, 0.58, 1.66], "Zn54": [-1.41, -1.44, -1.16], "O136": [-1.64, 0.1, -2.29], "O81": [0.42, 0.65, 2.84], "O128": [2.69, 0.5, 1.19], "O111": [-2.92, 0.64, 0.48], "O103": [-1.19, -2.87, 0.07], "O74": [-1.07, 2.75, 1.48], "O219": [0.74, -2.58, 1.95], "Zn28": [-1.26, -2.39, 1.96], "Ga10": [1.77, 1.72, 2.36], "O76": [-1.39, 2.78, -1.41], "O90": [1.95, -2.75, -0.71], "O122": [-2.03, -0.83, 2.79], "Zn30": [-2.51, 1.87, -2.72], "Zn33": [-1.46, -0.73, -4.06]}}, "change of HSE06's formation energy in a cell of twice the area, eV": 0.02}, {"charge": "0", "formation_energy_eV": {"HSE06": 0.0, "HISS": 0.0, "r²SCAN": 0.0}, "in_HSE06": {"net_spin_moment_mu_B": 0, "atoms": [{"atom": "O138", "bonds_angstrom": {"Zn65": 1.928, "Zn23": 2.042, "In14": 2.048}, "bond_angles_degrees": [106.8, 115.8, 130.6], "iao_charge": -1.19, "iao_charge_in_the_clean_stack": -1.19}], "largest_move_of_a_host_atom_angstrom": {"within 5 Å": 0.0, "beyond": 0.0}, "included_correction_for_periodic_images_eV": 0.0, "near_atoms_angstrom": {"O138": [0.0, 0.0, 0.0], "Zn65": [-0.14, 1.15, -1.54], "Zn23": [-1.06, 0.59, 1.64], "In14": [1.56, -1.14, 0.68], "Zn54": [-1.45, -1.53, -1.23], "O136": [-1.68, 0.08, -2.26], "O111": [-2.93, 0.65, 0.47], "O81": [0.41, 0.74, 2.93], "O128": [2.74, 0.47, 1.25], "O103": [-1.17, -2.9, 0.08], "O74": [-1.08, 2.75, 1.48], "Zn28": [-1.23, -2.38, 1.95], "O219": [0.78, -2.56, 1.96], "Ga10": [1.8, 1.72, 2.37], "O76": [-1.4, 2.8, -1.43], "O90": [1.97, -2.75, -0.73], "O122": [-2.0, -0.81, 2.79]}}, "change of HSE06's formation energy in a cell of twice the area, eV": 0.0}], "charges_tried_and_not_held": {"HSE06": {"+2": "a hole lay in the stack's own filled states, wholly or in part"}, "r²SCAN": {"+4": "a hole lay in the stack's own filled states, wholly or in part", "+3": "a hole lay in the stack's own filled states, wholly or in part", "+2": "a hole lay in the stack's own filled states, wholly or in part", "+1": "a hole lay in the stack's own filled states, wholly or in part"}}, "agreement_of_the_functionals": {"formation_energies_of_one_sign": "1 of 1"}, "run_times": ["r²SCAN relaxation in our DFT code, 9 runs (273 atoms): 41 to 1,908 s each on 16 vCPUs (AMD EPYC, AMD EPYC 9755, Intel Xeon, Intel Xeon 6975P-C).", "search of the defect's forms with the learned potential PET-MAD, 2 runs (273 atoms): 122 to 154 s each on 16 vCPUs (Intel Xeon).", "r²SCAN single point with a search for lower states in our DFT code, 2 runs (273 atoms): 156 to 350 s each on 16 vCPUs (AMD EPYC, Intel Xeon).", "r²SCAN rough single points on the proposed forms in our DFT code (273 atoms): 137 s on 16 vCPUs (AMD EPYC).", "relaxations with a learned potential, and not DFT, 2 runs (273 atoms): 7 to 8 s each on one shared H100.", "r²SCAN relaxation in our DFT code (273 atoms): 13 s on one H100.", "HSE06 relaxation in our DFT code (273 atoms): 400 s on 16 vCPUs (AMD EPYC).", "HSE06 single point with a search for lower states in our DFT code (273 atoms): 607 s on 32 vCPUs (AMD EPYC).", "HSE06 relaxation in our DFT code, 6 runs (273 to 546 atoms): 20 to 93 s each on one H100.", "HSE06 single point with a search for lower states in our DFT code, 3 runs (273 atoms): 39 to 63 s each on one H100.", "HISS single point with a search for lower states in our DFT code, 2 runs (273 atoms): 54 to 80 s each on one H100.", "HISS single point with a search for lower states in our DFT code (273 atoms): 625 s on 32 vCPUs (AMD EPYC).", "TASK single point with a search for lower states in our DFT code, 2 runs (273 atoms): 15 to 16 s each on one H100.", "TASK single point with a search for lower states in our DFT code (273 atoms): 135 s on 16 vCPUs (AMD EPYC).", "HSE06 relaxation in our DFT code (546 atoms): 30 s on one H200."]}